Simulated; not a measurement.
{"formula": "AgBS2", "space_group": "I-42d", "property": "band gap under pressure", "method": {"name": "r²SCAN, from cells of slightly less and more volume with the shape and atoms relaxed, at 0 K", "program": "dft", "known_error": "In our tests of r²SCAN on nine mostly stiff crystals without moments, the gap's dE/d ln V was on average 1.0 eV from the measured one and its dE/dP 7 meV per GPa, though a soft crystal's error per GPa can be many times that."}, "notes": ["The remaining notes are on the crystal's structure and ground state.", "r²SCAN puts Cu's and Ag's filled d levels too high, so such a compound's gap is typically 0.6 to 1.1 eV too narrow, and can close."], "structure": {"cell": {"a": 5.499, "c": 8.539}, "sites": [["Ag", "4a", 0, 0, 0], ["B", "4b", 0, 0, 0.5], ["S", "8d", 0.3397, 0.25, 0.125]], "relaxed_in": "r²SCAN", "starting_structure": "a calculated one from the Alexandria database"}, "values": {"gap_slope_with_pressure_meV_per_GPa": -32.4, "gap_slope_with_log_volume_eV": 3.15, "least_direct_gap_slope_with_log_volume_eV": 3.51, "hydrostatic_bulk_modulus_GPa": 97.4}, "ground_state": {"method": "r²SCAN", "program": "dft", "energy_above_hull_meV_per_atom": 44, "band_gap_eV": 2.35, "magnetic_order": "none"}, "notes_on_the_results": {"notes": ["With 2% less and more volume (steps of 0.02 in ln V), and the shape and atoms relaxed, the pressure changes by +2.03 and −1.87 GPa, which is a bulk modulus of 97.4 GPa. Each 1% of volume changes a by 0.22% and c by 0.55%.", "The r²SCAN gap changes by −64 meV when squeezed and by +62 meV when stretched, so dE/d ln V is 3.15 eV and dE/dP is −32.4 meV per GPa.", "The least direct gap changes by −71 meV when squeezed and by +69 meV when stretched, so its dE/d ln V is 3.51 eV and its dE/dP is −36.1 meV per GPa.", "The remaining notes are on the crystal's structure and ground state.", "The crystal lies 44 meV per atom above another structure of this formula, one built by analogy with a form of NaBS₂, in space group R3c."]}, "run_times": {"this_property": ["r²SCAN relaxation in a fixed cell, 7 runs (8 atoms, 7×7×7 k-mesh): from 13 s to 19 s (both of those: 1 step) on 4 vCPUs (AMD EPYC), summing to 1.9 min.", "r²SCAN single point with band energies, 3 runs (8 atoms, 75 k-points): from 8 s (bands at 30 k-points) to 9 s (bands at 23 k-points) on 4 vCPUs (AMD EPYC), summing to 26 s.", "Together these used 9.2 vCPU-minutes."]}}